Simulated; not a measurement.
{"formula": "K3SiS3", "space_group": "C2/m", "property": "band gap under pressure", "method": {"name": "r²SCAN+rVV10, from cells of slightly less and more volume with the shape and atoms relaxed, at 0 K", "program": "dft", "known_error": "In our tests of r²SCAN on nine mostly stiff crystals without moments, the gap's dE/d ln V was on average 1.0 eV from the measured one and its dE/dP 7 meV per GPa, though a soft crystal's error per GPa can be many times that."}, "notes": ["The remaining notes are on the crystal's structure and ground state.", "The gap in r²SCAN+rVV10 is typically 20 to 30% too narrow, by our tests."], "structure": {"cell": {"a": 8.571, "b": 12.187, "c": 8.022, "beta": 116.28}, "sites": [["K", "4e", 0.25, 0.25, 0], ["K", "4h", 0, 0.1688, 0.5], ["K", "4i", 0.2798, 0, 0.3145], ["Si", "4i", 0.3842, 0, 0.847], ["S", "4i", 0.1393, 0, 0.86], ["S", "8j", 0.0954, 0.3562, 0.2951]], "relaxed_in": "r²SCAN+rVV10", "starting_structure": "a calculated one, made by putting other elements into a structure from the Materials Project or the Crystallography Open Database and relaxing it with the learned potential PET-OMat"}, "values": {"gap_slope_with_pressure_meV_per_GPa": 136, "gap_slope_with_log_volume_eV": -3.52, "least_direct_gap_slope_with_log_volume_eV": -2.95, "hydrostatic_bulk_modulus_GPa": 26.0}, "ground_state": {"method": "r²SCAN+rVV10", "program": "dft", "energy_above_hull_meV_per_atom": 0, "band_gap_eV": 3.46, "magnetic_order": "none"}, "notes_on_the_results": {"notes": ["With 2% less and more volume (steps of 0.02 in ln V), and the shape and atoms relaxed, the pressure changes by +0.54 and −0.50 GPa, which is a bulk modulus of 26.0 GPa. Each 1% of volume changes a by 0.31%, b by 0.39% and c by 0.37%, and the angles too.", "The r²SCAN+rVV10 gap changes by +70 meV when squeezed and by −70 meV when stretched, so dE/d ln V is −3.52 eV and dE/dP is 135.5 meV per GPa.", "The least direct gap changes by +58 meV when squeezed and by −60 meV when stretched, so its dE/d ln V is −2.95 eV and its dE/dP is 113.6 meV per GPa."]}, "run_times": {"this_property": ["r²SCAN+rVV10 relaxation in a fixed cell, 7 runs (14 atoms, 5×5×5 k-mesh): from 7 s (1 step) to 34 s (3 steps) on 16 vCPUs, summing to 2.2 min.", "r²SCAN+rVV10 single point with band energies, 3 runs (14 atoms, 3×3×3 k-mesh): from 5 s to 8 s (both of those: bands at 35 k-points) on 16 vCPUs (Intel Xeon), summing to 19 s.", "Together these used 41 vCPU-minutes."]}}